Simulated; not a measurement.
{"formula": "MgZn4Sn", "space_group": "F-43m", "property": "plasma frequency and Fermi velocity", "method": {"name": "r²SCAN", "program": "The DFT code and BoltzTraP2 26.3.1", "known_error": "In our tests on 28 metals, its plasma frequencies missed the measured ones by 13% in the median and were mostly too high, most of all in the magnets Fe and FeSn, at 1.7 and 2.6 times the measured."}, "notes": ["BoltzTraP2 interpolated the bands from 1140 irreducible k-points. The sums over the Fermi surface are at 300 K, without spin–orbit coupling. The plasma frequency is Drude's, unscreened. All electrons are taken to have one mean free path λ, which isn't calculated. Correlations that make electrons heavier are left out.", "The remaining notes are on the crystal's structure and ground state.", "r²SCAN puts grey tin, the reference for Sn, about 0.1 eV per atom too far below white tin, the metal (against the real difference in Mehl et al., arXiv:2010.07168). So a metal's formation energy can be about 0.1 eV too high for each Sn atom, as our fit to measured intermetallics also finds, with a wide scatter. That changes its energy above the hull only where elemental Sn is a competing phase."], "structure": {"cell": {"a": 7.471}, "sites": [["Mg", "4a", 0, 0, 0], ["Zn", "16e", 0.6258, 0.6258, 0.6258], ["Sn", "4c", 0.25, 0.25, 0.25]], "relaxed_in": "r²SCAN", "starting_structure": "a calculated one from the Alexandria database"}, "values": {"plasma_frequency_eV": 8.54, "rms_fermi_velocity_1e5_m_per_s": 12.0, "resistivity_times_mean_free_path_1e-16_ohm_m2": 8.46}, "ground_state": {"method": "r²SCAN", "program": "dft", "energy_above_hull_meV_per_atom": 126, "magnetic_order": "none"}, "notes_on_the_results": {"notes": ["On their own k-mesh, these sums have 0.34 states per eV and atom at the Fermi level."]}, "run_times": {"this_property": ["r²SCAN single point with band energies, 7 runs (6 atoms, 432 k-points): from 10 s (bands at 35 k-points) to 29 s (bands at 320 k-points) on 4 vCPUs (AMD EPYC), summing to 2.5 min.", "r²SCAN single point with band energies, 2 runs (6 atoms, 432 k-points): 10 s (bands at 455 k-points) and 17 s (bands at 1,140 k-points) on 16 vCPUs (AMD EPYC).", "BoltzTraP2, band interpolation and Boltzmann transport, 5 runs (6 atoms, 5 bands): from 13 s (73 irreducible k-points) to 28 s (1,140 irreducible k-points) on 4 vCPUs, summing to 83 s.", "Together these used 23 vCPU-minutes."]}}